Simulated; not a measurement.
{"formula": "Ca3Ga3TaSi2O14", "space_group": "P321", "property": "relaxed structure and ground state", "method": {"name": "BEEF-vdW", "program": "VASP 6.6.1", "in_general": "The crystal is relaxed with density functional theory in VASP, a plane-wave PAW code, using BEEF-vdW, a nonlocal van der Waals functional that was trained on molecules, solids and surfaces, with spin. DFT starts from a learned potential's guess (PET-MAD or PET-OMat) where that lies near the starting structure, and from the starting structure too where the guess goes far. A few collinear magnetic orders are tried wherever a moment survives, and the relaxation keeps the starting symmetry unless such an order lowers it. All this is at 0 K, for perfectly ordered crystals, without zero-point energy, spin–orbit coupling or a Hubbard U. VASP gives the energies, forces and stresses, and our own optimiser moves the atoms and the cell, with the stress corrected for the finite cutoff."}, "values": {"volume_Å3_per_atom": 12.88, "density_g_per_cm3": 4.43, "formation_energy_eV_per_atom": -2.677, "band_gap_eV": 3.98, "least_direct_gap_eV": 4.1, "magnetic_order": "none"}, "structure": {"cell": {"a": 8.242, "c": 5.037}, "sites": [["Ca", "3e", 0.4212, 0, 0], ["Ga", "3f", 0.7418, 0, 0.5], ["Ta", "1a", 0, 0, 0], ["Si", "2d", "1/3", "2/3", 0.5511], ["O", "2d", "1/3", "2/3", 0.2327], ["O", "6g", 0.0877, 0.225, 0.2337], ["O", "6g", 0.1549, 0.6752, 0.6905]], "relaxed_in": "BEEF-vdW", "starting_structure": "a measured one from the Crystallography Open Database", "before_relaxation": {"space_group": "P321", "cell": {"a": 8.108, "c": 4.985}, "sites": [["Ca", "3e", 0.4241, 0, 0], ["Ga", "3f", 0.7457, 0, 0.5], ["Ta", "1a", 0, 0, 0], ["Si", "2d", "1/3", "2/3", 0.5502], ["O", "2d", "1/3", "2/3", 0.2305], ["O", "6g", 0.0849, 0.225, 0.2367], ["O", "6g", 0.1572, 0.6806, 0.6871]]}}, "measured": ["Measured at an unlisted temperature: a = 8.108 Å and c = 4.985 Å (Zeitschrift für Kristallographie - New Crystal Structures 218, 389, 2003; COD 8100499). The relaxed volume is 4.4% larger. In the measured cell, the relaxed fractional coordinates put every atom within 0.05 Å of its measured place."], "notes_on_the_results": {"notes": ["Relaxed Ca₃Ga₃TaSi₂O₁₄: space group P321, 23 atoms in the primitive cell, 12.88 Å³ per atom, 4.43 g/cm³", "Neighbours: Ca has 8 O (4 at 2.39 to 2.40 and 4 at 2.73 to 2.92 Å). Ga has 4 O (2 at 1.86 and 2 at 1.88 Å) [GaO₄ tetrahedron, angles 102 to 126°]. Ta has 6 O at 2.00 Å [TaO₆ octahedron, angles 84 to 100°]. Si has 4 O (1 at 1.60 and 3 at 1.66 Å) [SiO₄ tetrahedron, angles 103 to 115°]. O1 has 1 Si at 1.60 Å and 3 Ca at 2.73 Å. O2 has 1 Ga at 1.86 Å, 1 Ta at 2.00 Å (Ga–O–Ta 117°) and 1 Ca at 2.39 Å. O3 has 1 Si at 1.66 Å, 1 Ga at 1.88 Å (Si–O–Ga 123°) and 2 Ca at 2.40 and 2.92 Å. The shortest Ga–Si distance is 3.11 Å, Ga–Ta 3.30 Å, Ca–Si 3.35 Å, Ca–Ta 3.47 Å, Ca–Ga 3.65 Å and Ga–Ga 3.69 Å.", "Formation energy: −2.677 eV per atom, from fcc Ca (space group Fm-3m), α-Ga (space group Cmce), bcc Ta (space group Im-3m), Si (space group Fd-3m) and O₂ molecules.", "Magnetism: no moments survive from a start with parallel spins.", "Band gap (BEEF-vdW): 3.98 eV, indirect, from a point near k = (0, 0, 0.33) to Γ. The least direct gap is 4.10 eV, at a point near k = (0.07, 0, 0). Here k is in the reciprocal axes of the conventional cell."]}, "run_times": {"this_calculation": ["The learned potential PET-MAD, first guess at the structure, which DFT may not use (23 atoms): 10 s on 4 vCPUs (AMD EPYC).", "VASP, BEEF-vdW single point, 2 runs (23 atoms): 75 s (72 k-points) and 1.8 min (36 k-points, spin-polarised, light settings) on 32 vCPUs.", "The learned potential PET-OMat, finite-difference Hessian to precondition DFT's relaxation (23 atoms): 11 s on 4 vCPUs (AMD EPYC).", "VASP, BEEF-vdW relaxation (23 atoms, 36 k-points, 3 steps): 2.8 min on 32 vCPUs (Intel Xeon).", "VASP, BEEF-vdW single point with band energies (23 atoms, 36 k-points, bands at 71 k-points): 5.1 min on 32 vCPUs (AMD EPYC).", "Together these used 5.8 vCPU-hours."]}}